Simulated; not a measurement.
{"formula": "GeSiON2", "space_group": "P2_1", "property": "Pockels effect", "method": {"name": "r²SCAN perturbation theory for χ⁽²⁾, the Raman tensors, the Born charges and the vibrations at Γ, in a clamped cell at 0 K and at low optical frequency", "program": "The DFT code, with our own scripts for combining those by Veithen, Gonze and Ghosez's formula", "known_error": "In our tests on ten bulk crystals with gaps over 1.5 eV in r²SCAN, a main entry was typically 16% from the measured one and 0.6 to 1.3 times it, but three or four times off against films of AlN and GaN, and other entries were rougher."}, "notes": ["r is in Voigt's notation, with x along a, y along b and z normal to both. Symmetry gives the entries that aren't listed, and all change sign in the inverted crystal.", "Each largest value is over all polarisations of the light and directions of the field. The field's sense, which isn't given, is the one that makes r positive, and its parts' signs follow that.", "A field E changes the refractive index n by −n³rE/2.", "The electrons' and the ions' parts are given for the six largest entries only.", "The remaining notes are on the crystal's structure and ground state.", "The gap in r²SCAN is typically 20 to 30% too narrow, by our tests."], "values": {"largest_r_pm_per_V": 1.03, "largest_n3r_pm_per_V": 6.8, "largest_n3r_over_the_permittivity_along_the_field_pm_per_V": 0.98, "of_the_largest_r": {"light_polarised": "at θ = 38° from z and φ = 0° from x", "field": "along b", "electrons_part_pm_per_V": 0.48, "ions_part_pm_per_V": 0.55, "clamped_permittivity_along_the_field": 6.95, "vibrations_that_give_most": [{"frequency_cm-1": 287, "part_pm_per_V": 0.43, "kinetic_energy": "53% on O and 37% on Ge"}, {"frequency_cm-1": 165, "part_pm_per_V": 0.3, "kinetic_energy": "51% on Ge and 34% on O"}, {"frequency_cm-1": 827, "part_pm_per_V": -0.24, "kinetic_energy": "87% on N"}]}, "r_pm_per_V": {"r22": -0.86, "r32": 0.74, "r61": 0.64, "r12": 0.55, "r43": 0.48, "r52": 0.37, "r63": 0.11, "r41": 0.06}, "electrons_parts_pm_per_V": {"r22": -0.79, "r32": 0.36, "r61": 0.6, "r12": 0.66, "r43": 0.34, "r52": 0.01}, "ions_parts_pm_per_V": {"r22": -0.07, "r32": 0.38, "r61": 0.04, "r12": -0.11, "r43": 0.15, "r52": 0.36}, "refractive_indices_for_light_polarised": {"at θ = 57° from z and φ = 180° from x": 1.806, "at θ = 33° from z and φ = 0° from x": 1.878, "along b": 1.913}}, "structure": {"cell": {"a": 5.355, "b": 4.981, "c": 5.374, "beta": 116.65}, "sites": [["Ge", "2a", 0.0245, 0, 0.177], ["Si", "2a", 0.3326, 0.4985, 0.4774], ["O", "2a", 0.2353, 0.4326, 0.7171], ["N", "2a", 0.0929, 0.3566, 0.1696], ["N", "2a", 0.3498, 0.8371, 0.4203]], "relaxed_in": "r²SCAN", "starting_structure": "a calculated one from the Materials Project"}, "ground_state": {"method": "r²SCAN", "program": "dft", "energy_above_hull_meV_per_atom": 50, "magnetic_order": "none"}, "notes_on_the_results": {"notes": ["The electrons' response keeps r²SCAN's own gap, which is about 4.5 eV on its k-mesh, though a mesh can miss the band edges. The cell is clamped, as above its acoustic resonances, so the part that a piezoelectric strain adds is left out.", "The product n³r is largest for about the same light and field as r.", "The ratio of n³r to the clamped permittivity along the field is largest for about the same light and field as r."]}, "run_times": {"this_property": ["r²SCAN DFPT Raman tensors and χ⁽²⁾ with their ground state (10 atoms, 36 k-points, 80-point k-mesh for the density and further k-points of its own for the field's response): 46 s on 16 vCPUs (Intel Xeon).", "r²SCAN DFPT Γ-point phonons, permittivity and Born charges with their ground state (10 atoms, 72 k-points, further k-points of its own for the field's response): 15 s on 16 vCPUs (AMD EPYC).", "Together these used 16 vCPU-minutes."]}}